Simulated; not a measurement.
{"formula": "Sr2MnTaO6", "space_group": "P2_1/c", "property": "altermagnetism and spin splitting", "method": {"name": "r²SCAN+U (U = 1.7 eV on Mn)", "program": "dft", "known_error": "Its classing of a given order agreed with a second analysis for all 137 antiferromagnets in our tests, so it is as sure as the calculated order and structure."}, "notes": ["The values leave out spin–orbit coupling.", "The remaining notes are on the crystal's structure and ground state.", "In our tests on oxides, the gap in r²SCAN with a U missed measured ones by 0.5 eV on average, and was about as often too wide as too narrow.", "r²SCAN+U can choose the wrong magnetic order, or give one to a crystal that really has none."], "structure": {"cell": {"a": 5.489, "b": 5.479, "c": 9.956, "beta": 123.09}, "sites": [["Sr", "4e", 0.2446, 0.0113, 0.7494], ["Mn", "2a", 0, 0, 0], ["Ta", "2d", 0.5, 0, 0.5], ["O", "4e", 0.1999, 0.2286, 0.4789], ["O", "4e", 0.25, 0.7209, 0.4787], ["O", "4e", 0.3074, 0.0033, 0.2656]], "relaxed_in": "r²SCAN+U (U = 1.7 eV on Mn)", "starting_structure": "a calculated one from the Open Quantum Materials Database"}, "values": {"is_altermagnet": false, "largest_spin_moment_within_a_sphere_μB": 3.31, "best_other_order_less_best_altermagnet_meV_per_magnetic_atom": null}, "ground_state": {"method": "r²SCAN+U", "program": "dft", "energy_above_hull_meV_per_atom": 0, "magnetic_order": "antiferromagnetic"}, "notes_on_the_results": {"notes": ["In the calculated order, spins are opposed in all of the Mn–Mn pairs at 5.48 Å and in half at 5.68 Å. The real crystal's pattern can be another.", "It isn't an altermagnet, since a translation takes one spin's atoms to the other's, which makes the two spins' bands the same at every k-point."]}}